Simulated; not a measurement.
{"formula": "BaMoF6", "space_group": "P-1", "property": "infrared spectrum", "method": {"name": "r²SCAN+U (U = 2.7 eV on Mo), from the harmonic vibrations at Γ and the Born charges, with those charges from Berry phases, and with the electronic permittivity in HSE06", "program": "dft", "known_error": "In our tests of r²SCAN on 200 measured infrared and Raman lines of 41 crystals, half of the frequencies were within 1.6% and nine in ten within 7%, soft ones worst, but no intensity was compared with a measurement; none of those tests was on a magnet."}, "notes": ["In our tests HSE06's electronic permittivity was 5% below the measured one in MnO, and 7 to 25% below PBEsol+U's in four oxides.", "By symmetry, the optical modes are 9Ag, seen in Raman spectra alone; and 12Au, seen in infrared spectra alone.", "Only a few kinds of bond are examined in naming a mode's motion, so it may also stretch others.", "The lines are at their harmonic, transverse frequencies. Stability away from Γ wasn't calculated. Intensities are areas, averaged over directions and for a mole of the formula as it's written. A relative one has the largest as 100, and is null where symmetry forbids the line. Only the main shares of the kinetic energy are given.", "The remaining notes are on the crystal's structure and ground state.", "The gap in r²SCAN+U may be too narrow, but a U on Mo or W can also open a gap in a crystal that is really a metal.", "r²SCAN+U can choose the wrong magnetic order, or give one to a crystal that really has none.", "With a U, an order of the d orbitals can distort a crystal far more than it really does."], "caution": "Some of these results are doubtful; see the notes after them.", "values": {"infrared_active_lines": 12, "strongest_line_cm-1": 533, "its_intensity_km_per_mol": 641, "total_intensity_km_per_mol": 2397, "highest_polar_longitudinal_frequency_cm-1": 638, "lines": [{"frequency_cm-1": 94, "symmetry": "Au", "relative_intensity": 17, "raman_active": false, "kinetic_energy": "Ba 59%, F 27%"}, {"frequency_cm-1": 98, "symmetry": "Ag", "relative_intensity": null, "raman_active": true, "kinetic_energy": "F 100%", "motion": "turns MoF₆ groups"}, {"frequency_cm-1": 101, "symmetry": "Au", "relative_intensity": 15, "raman_active": false, "kinetic_energy": "Ba 60%, F 23%, Mo 18%"}, {"frequency_cm-1": 110, "symmetry": "Au", "relative_intensity": 23, "raman_active": false, "kinetic_energy": "Ba 58%, F 31%"}, {"frequency_cm-1": 134, "symmetry": "Ag", "relative_intensity": null, "raman_active": true, "kinetic_energy": "F 100%", "motion": "turns MoF₆ groups"}, {"frequency_cm-1": 158, "symmetry": "Ag", "relative_intensity": null, "raman_active": true, "kinetic_energy": "F 100%", "motion": "turns MoF₆ groups"}, {"frequency_cm-1": 169, "symmetry": "Au", "relative_intensity": 6, "raman_active": false, "kinetic_energy": "F 81%, Mo 18%", "motion": "bends MoF₆ groups"}, {"frequency_cm-1": 193, "symmetry": "Au", "relative_intensity": 0, "raman_active": false, "kinetic_energy": "F 93%", "motion": "bends MoF₆ groups"}, {"frequency_cm-1": 207, "symmetry": "Au", "relative_intensity": 5, "raman_active": false, "kinetic_energy": "F 90%", "motion": "bends MoF₆ groups"}, {"frequency_cm-1": 215, "symmetry": "Au", "relative_intensity": 8, "raman_active": false, "kinetic_energy": "F 81%, Mo 19%", "motion": "bends MoF₆ groups"}, {"frequency_cm-1": 217, "symmetry": "Ag", "relative_intensity": null, "raman_active": true, "kinetic_energy": "F 100%", "motion": "bends MoF₆ groups"}, {"frequency_cm-1": 227, "symmetry": "Ag", "relative_intensity": null, "raman_active": true, "kinetic_energy": "F 100%", "motion": "bends MoF₆ groups"}, {"frequency_cm-1": 247, "symmetry": "Au", "relative_intensity": 5, "raman_active": false, "kinetic_energy": "F 91%", "motion": "bends MoF₆ groups"}, {"frequency_cm-1": 275, "symmetry": "Ag", "relative_intensity": null, "raman_active": true, "kinetic_energy": "F 100%", "motion": "bends MoF₆ groups"}, {"frequency_cm-1": 288, "symmetry": "Au", "relative_intensity": 9, "raman_active": false, "kinetic_energy": "F 76%, Mo 24%", "motion": "bends MoF₆ groups"}, {"frequency_cm-1": 480, "symmetry": "Au", "relative_intensity": 88, "raman_active": false, "kinetic_energy": "F 67%, Mo 33%", "motion": "stretches Mo–F antisymmetrically"}, {"frequency_cm-1": 493, "symmetry": "Ag", "relative_intensity": null, "raman_active": true, "kinetic_energy": "F 100%", "motion": "stretches Mo–F antisymmetrically"}, {"frequency_cm-1": 517, "symmetry": "Ag", "relative_intensity": null, "raman_active": true, "kinetic_energy": "F 100%", "motion": "stretches Mo–F antisymmetrically"}, {"frequency_cm-1": 528, "symmetry": "Au", "relative_intensity": 97, "raman_active": false, "kinetic_energy": "F 72%, Mo 28%", "motion": "stretches Mo–F antisymmetrically"}, {"frequency_cm-1": 533, "symmetry": "Au", "relative_intensity": 100, "raman_active": false, "kinetic_energy": "F 71%, Mo 29%", "motion": "stretches Mo–F antisymmetrically"}, {"frequency_cm-1": 609, "symmetry": "Ag", "relative_intensity": null, "raman_active": true, "kinetic_energy": "F 100%", "motion": "stretches Mo–F symmetrically"}]}, "structure": {"cell": {"a": 4.779, "b": 4.976, "c": 5.019, "alpha": 96.97, "beta": 97.14, "gamma": 97.62}, "sites": [["Ba", "1a", 0, 0, 0], ["Mo", "1h", 0.5, 0.5, 0.5], ["F", "2i", 0.1662, 0.5687, 0.2698], ["F", "2i", 0.2682, 0.1707, 0.5674], ["F", "2i", 0.4355, 0.7395, 0.8339]], "relaxed_in": "r²SCAN+U (U = 2.7 eV on Mo)", "starting_structure": "a calculated one, made by putting other elements into a structure from the Materials Project or the Crystallography Open Database and relaxing it with the learned potential PET-OMat"}, "ground_state": {"method": "r²SCAN+U", "program": "dft", "energy_above_hull_meV_per_atom": 0, "magnetic_order": "ferromagnetic", "kind_of_order_is_decided_in_this_method": false}, "notes_on_the_results": {"notes": ["The second strongest line, at 528 cm⁻¹, is 97% as strong as the strongest, so a small error could make them change places.", "The Born charges, as means over directions and each element's atoms, are 2.82 for Ba, 4.29 for Mo and −1.19 for F. A line's dipole needn't follow from the mean Born charges, since their principal values run from −2.09 to −0.59 for F.", "The remaining notes are on the crystal's structure and ground state.", "The crystal's relaxation began in space group R-3m with 8 atoms in the primitive cell, and didn't keep that symmetry.", "The magnetic order is undecided, since the lowest states are too close to rank with confidence.", "The gap depends on the order: in r²SCAN+U and on the same k-points, another state, with opposed spins and no net moment, has a gap that is 0.09 eV wider."]}, "run_times": {"this_property": ["r²SCAN+U finite-difference Γ-point phonons with their ground state (8 atoms, 144 k-points, spin-polarised): 1.8 min on 16 vCPUs (AMD EPYC).", "r²SCAN+U single point with Berry-phase polarisation, 25 runs (8 atoms, 6×6×6 k-mesh, spin-polarised): 9 to 27 s each on 16 vCPUs (AMD EPYC), summing to 6.9 min.", "HSE06 single point (8 atoms, 40 k-points, spin-polarised): 60 s on 16 vCPUs (AMD EPYC).", "HSE06 DFPT permittivity and Born charges with their ground state (8 atoms, 40 k-points, further k-points of its own for the field's response, spin-polarised): 2.4 min on 16 vCPUs (AMD EPYC).", "Together these used 3.2 vCPU-hours."]}}